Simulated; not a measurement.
{"formula": "Sr2MnTiO5", "space_group": "Ima2", "property": "band gap", "method": {"name": "HSE06, without phonons or spin–orbit coupling", "program": "dft", "known_error": "In our tests on 44 magnetic insulators of 3d metals, HSE06 missed the measured gap, mostly an edge of absorption, by 0.7 eV on average, and was usually too wide."}, "notes": ["Whether the gap is direct is judged in the zone of the magnetic cell, which is twice as large as the crystal's primitive cell and folds its bands.", "The remaining notes are on the crystal's structure and ground state.", "r²SCAN+U can choose the wrong magnetic order, or give one to a crystal that really has none."], "values": {"band_gap_eV": 1.91, "gap_type": "indirect", "least_direct_gap_eV": 1.98, "sizes_of_the_largest_moments_within_atomic_spheres_μB": {"Mn": 3.95}}, "structure": {"cell": {"a": 15.899, "b": 5.599, "c": 5.548}, "sites": [["Sr", "8c", 0.113, 0.0101, 0], ["Mn", "4b", 0.25, 0.5572, 0.028], ["Ti", "4a", 0, 0, 0.4986], ["O", "4b", 0.25, 0.6088, 0.3879], ["O", "8c", 0.0069, 0.7464, 0.2439], ["O", "8c", 0.1241, 0.0329, 0.4828]], "relaxed_in": "r²SCAN+U (U = 1.7 eV on Mn and 1.4 eV on Ti)", "starting_structure": "a calculated one from the Materials Project"}, "ground_state": {"method": "r²SCAN+U", "program": "dft", "energy_above_hull_meV_per_atom": 42, "band_gap_eV": 1.17, "magnetic_order": "antiferromagnetic"}, "run_times": {"this_property": ["HSE06 single point with band energies (36 atoms, 16 k-points, bands at 3 k-points, spin-polarised): 2.1 min on 16 vCPUs (AMD EPYC)."]}}